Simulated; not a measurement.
{"material": "amorphous Hf₀.₉Zr₀.₁O₂ on GaN", "family": "amorphous insulators on GaN and silicon carbide", "design": {"channel": "GaN", "host": "Hf", "guest": "Zr", "share": 0.1, "nitrogen": 0}, "what": "one cell of amorphous Hf₀.₉Zr₀.₁O₂", "formula": "Hf30Zr3O66", "method": "Quenched from the melt with the learned potential PET-MAD, which also gave the vibrations, and relaxed with its cell in r²SCAN (our DFT code). The gap with vibrations is from one snapshot, so its difference from the gap at rest is noisy. A gap is at Γ. It passes over one filled level for every 20 anions, and up to as many empty ones that are spread over fewer than ten atoms. The optical permittivity is from r²SCAN in VASP.", "check_against_measurements": {"summary": "Barriers for holes were compared with 18 photoemission values from three groups, mostly of simple oxides on GaN. A change of insulator within one group's values was 0.63 eV off, against 1.03 eV for predicting no change, but among the metal oxides alone it was hardly better than predicting no change. Barriers for electrons failed the same check (1.6 eV off, no better than no change), and oxynitrides, the interface's own dipole and the other properties are unchecked.", "properties": {"barrier for holes": {"bar": "missed, with an error in a change of 0.63 eV, where 0.5 was allowed and predicting no change gives 1.03", "least_change_taken_as_resolved": "0.65 eV"}}, "failed": {"barrier for electrons": "an error in a change of 1.63 eV, against a bar of 0.50 and 1.60 for predicting no change"}}, "known_limit": "Against 12 measured cases on GaN and SiC, ten of this method's conduction edges were within about 0.8 eV, as often high as low. MgO's was about 3 eV too low, and that of an oxide of Al and Ti 1.5 eV too high. So a change in the barrier for electrons between insulators was no better than predicting none.", "caveats": ["By our own rule, a cell is partly crystallised if its cations' strongest Bragg peak is over half a perfect crystal's. Glassy ones have 0.15 to 0.4 of it, and some lie between.", "The hybrid's gaps of these glasses can miss those of real films by about 2 eV either way. Silica's is 9.9 eV against a measured 8.9 (Afanas'ev and Stesmans, 2000), and MgO's barriers on GaN are 2.3 eV for holes and 0.1 for electrons, against a measured 1.2 and 2.8 (Supardan and colleagues, 2019)."], "quench_ps": 13.8, "partly_crystallised": false, "density_g_cm3": 8.143, "optical_permittivity_zz": 3.952, "gap_ev": {"r2scan": 4.654, "hse06": 5.733, "dielectric_dependent_pbe0": 6.52, "dielectric_dependent_pbe0_with_vibrations": 6.217}, "cations": {"Hf": {"anions_around": 6.367, "median_bond_angstrom": 2.101}, "Zr": {"anions_around": 6.333, "median_bond_angstrom": 2.094}}, "largest_force_left_ev_angstrom": 0.031, "structure_from_learned_potential": {"lattice_angstrom": [[11.124, 0.0, 0.0], [0.0, 11.124, 0.0], [0.0, 0.0, 11.124]], "sites_fractional": [["O", 0.4771, 0.299, 0.8244], ["O", 0.3371, 0.4108, 0.655], ["O", 0.0819, 0.3694, 0.5404], ["Hf", 0.7164, 0.382, 0.3437], ["Hf", 0.5861, 0.8924, 0.4545], ["O", 0.2143, 0.6091, 0.6188], ["Hf", 0.0695, 0.7201, 0.6456], ["Hf", 0.7963, 0.0638, 0.0087], ["O", 0.6056, 0.8339, 0.642], ["O", 0.665, 0.7343, 0.4096], ["Hf", 0.4321, 0.7527, 0.9531], ["O", 0.9608, 0.8674, 0.7006], ["O", 0.517, 0.7272, 0.1031], ["Hf", 0.3274, 0.0383, 0.4606], ["O", 0.5429, 0.2907, 0.3518], ["O", 0.2452, 0.6931, 0.2875], ["O", 0.6522, 0.1517, 0.9219], ["Zr", 0.2166, 0.5118, 0.2485], ["O", 0.1322, 0.9294, 0.8377], ["O", 0.2913, 0.0306, 0.6563], ["Hf", 0.2267, 0.0026, 0.9656], ["Hf", 0.662, 0.6049, 0.5235], ["O", 0.4018, 0.221, 0.5379], ["O", 0.9883, 0.5455, 0.6463], ["O", 0.7599, 0.2148, 0.4074], ["O", 0.4873, 0.8538, 0.2929], ["O", 0.5071, 0.0599, 0.4154], ["O", 0.1793, 0.9373, 0.1291], ["Hf", 0.0962, 0.7971, 0.3667], ["O", 0.5265, 0.6436, 0.8381], ["Hf", 0.4041, 0.2707, 0.2373], ["O", 0.0199, 0.7372, 0.0416], ["Hf", 0.8295, 0.024, 0.6759], ["O", 0.2503, 0.9172, 0.3444], ["Hf", 0.9131, 0.5906, 0.1443], ["Hf", 0.3643, 0.2141, 0.7209], ["Hf", 0.4389, 0.927, 0.7078], ["O", 0.7849, 0.7108, 0.1552], ["O", 0.3684, 0.0709, 0.8659], ["Hf", 0.8764, 0.5382, 0.8105], ["O", 0.8793, 0.2124, 0.9572], ["O", 0.2773, 0.7089, 0.0378], ["Hf", 0.035, 0.0476, 0.1693], ["Hf", 0.1496, 0.4321, 0.6969], ["Hf", 0.8469, 0.054, 0.3719], ["Hf", 0.9837, 0.5177, 0.4543], ["O", 0.0754, 0.417, 0.3254], ["O", 0.7924, 0.9438, 0.8437], ["O", 0.819, 0.7116, 0.8831], ["O", 0.8081, 0.4862, 0.467], ["O", 0.6493, 0.9602, 0.0734], ["O", 0.1617, 0.1216, 0.5134], ["O", 0.5245, 0.0906, 0.6815], ["O", 0.9436, 0.0284, 0.5307], ["O", 0.9285, 0.5283, 0.9793], ["O", 0.0213, 0.6316, 0.293], ["Hf", 0.3328, 0.8322, 0.2041], ["Hf", 0.1438, 0.2609, 0.4002], ["O", 0.303, 0.3964, 0.3872], ["O", 0.1921, 0.2565, 0.7668], ["Hf", 0.5139, 0.0547, 0.9847], ["O", 0.0133, 0.3961, 0.8147], ["O", 0.0456, 0.6802, 0.8213], ["O", 0.1441, 0.8565, 0.5429], ["O", 0.743, 0.4258, 0.8243], ["O", 0.3436, 0.7755, 0.7734], ["O", 0.8504, 0.0873, 0.182], ["O", 0.596, 0.3399, 0.6], ["O", 0.4894, 0.578, 0.5845], ["O", 0.1282, 0.1467, 0.0151], ["O", 0.9555, 0.9729, 0.0152], ["O", 0.3848, 0.9199, 0.0396], ["O", 0.5389, 0.885, 0.8671], ["O", 0.7175, 0.9402, 0.3169], ["O", 0.9887, 0.9225, 0.2995], ["O", 0.9839, 0.1101, 0.747], ["O", 0.9875, 0.7019, 0.4876], ["Hf", 0.031, 0.2277, 0.875], ["Hf", 0.9575, 0.8356, 0.8945], ["O", 0.7485, 0.1819, 0.6768], ["O", 0.4544, 0.1628, 0.1081], ["O", 0.114, 0.5051, 0.1048], ["O", 0.2466, 0.5316, 0.8413], ["Hf", 0.6039, 0.1698, 0.5261], ["O", 0.7147, 0.0115, 0.5272], ["Hf", 0.1367, 0.6153, 0.9704], ["Hf", 0.4482, 0.4054, 0.5017], ["Zr", 0.6703, 0.7581, 0.795], ["Hf", 0.1014, 0.0063, 0.6438], ["O", 0.2817, 0.166, 0.3147], ["O", 0.0218, 0.165, 0.3094], ["O", 0.3424, 0.4168, 0.1608], ["O", 0.4161, 0.8869, 0.5322], ["Hf", 0.6496, 0.2854, 0.7878], ["O", 0.8137, 0.4524, 0.2179], ["O", 0.7473, 0.6312, 0.6822], ["Zr", 0.652, 0.8164, 0.1942], ["Hf", 0.3692, 0.5998, 0.7202], ["O", 0.5855, 0.4964, 0.3978]]}, "structure_after_r2scan": {"lattice_angstrom": [[11.059, -0.152, -0.061], [-0.152, 10.956, 0.131], [-0.061, 0.131, 11.254]], "sites_fractional": [["O", 0.4789, 0.3057, 0.8155], ["O", 0.3338, 0.4094, 0.6494], ["O", 0.0799, 0.3702, 0.5392], ["Hf", 0.7108, 0.3883, 0.3377], ["Hf", 0.5823, 0.8907, 0.4563], ["O", 0.2154, 0.6109, 0.6198], ["Hf", 0.0746, 0.7237, 0.6464], ["Hf", 0.7976, 0.0597, 0.0074], ["O", 0.6095, 0.847, 0.6514], ["O", 0.6708, 0.7358, 0.4239], ["Hf", 0.4305, 0.7385, 0.9604], ["O", 0.9629, 0.8685, 0.7016], ["O", 0.5349, 0.7169, 0.095], ["Hf", 0.3233, 0.0371, 0.4667], ["O", 0.5397, 0.2916, 0.3461], ["O", 0.2411, 0.6933, 0.295], ["O", 0.6498, 0.1471, 0.9201], ["Zr", 0.222, 0.5142, 0.2405], ["O", 0.1326, 0.9367, 0.8432], ["O", 0.2921, 0.0311, 0.6592], ["Hf", 0.2295, 0.0069, 0.9697], ["Hf", 0.6674, 0.5957, 0.5284], ["O", 0.4025, 0.223, 0.5349], ["O", 0.9874, 0.545, 0.6466], ["O", 0.7587, 0.2199, 0.4007], ["O", 0.4874, 0.842, 0.2929], ["O", 0.5016, 0.0589, 0.4148], ["O", 0.1801, 0.9399, 0.1329], ["Hf", 0.0937, 0.8004, 0.3683], ["O", 0.5238, 0.6386, 0.8389], ["Hf", 0.4023, 0.2648, 0.2315], ["O", 0.0303, 0.7351, 0.0365], ["Hf", 0.8241, 0.0204, 0.6717], ["O", 0.2519, 0.919, 0.3459], ["Hf", 0.9156, 0.5926, 0.1413], ["Hf", 0.3632, 0.2159, 0.7172], ["Hf", 0.4408, 0.9282, 0.7134], ["O", 0.7959, 0.7209, 0.1565], ["O", 0.3721, 0.0695, 0.8669], ["Hf", 0.8779, 0.5393, 0.809], ["O", 0.8788, 0.2129, 0.9543], ["O", 0.2798, 0.6828, 0.0524], ["Hf", 0.0354, 0.0514, 0.1695], ["Hf", 0.1483, 0.4316, 0.6938], ["Hf", 0.8464, 0.0596, 0.3695], ["Hf", 0.9856, 0.5203, 0.4542], ["O", 0.0766, 0.4254, 0.327], ["O", 0.7919, 0.9398, 0.8434], ["O", 0.8206, 0.7075, 0.8853], ["O", 0.8092, 0.486, 0.4616], ["O", 0.6503, 0.9578, 0.0778], ["O", 0.1626, 0.1289, 0.5164], ["O", 0.5257, 0.0992, 0.6823], ["O", 0.9404, 0.0325, 0.5307], ["O", 0.9328, 0.528, 0.9768], ["O", 0.0108, 0.6394, 0.2942], ["Hf", 0.3277, 0.8336, 0.2095], ["Hf", 0.144, 0.2664, 0.3992], ["O", 0.3022, 0.4007, 0.382], ["O", 0.1889, 0.2496, 0.763], ["Hf", 0.5147, 0.0459, 0.9891], ["O", 0.0199, 0.3989, 0.8199], ["O", 0.0478, 0.6804, 0.8197], ["O", 0.1447, 0.8677, 0.5444], ["O", 0.7467, 0.4189, 0.8208], ["O", 0.3424, 0.7729, 0.7758], ["O", 0.8519, 0.0882, 0.1778], ["O", 0.6016, 0.3472, 0.5894], ["O", 0.4918, 0.5788, 0.5845], ["O", 0.1304, 0.1504, 0.0163], ["O", 0.9556, 0.9696, 0.0177], ["O", 0.3805, 0.906, 0.0392], ["O", 0.5375, 0.8815, 0.8735], ["O", 0.7139, 0.9432, 0.3172], ["O", 0.9881, 0.9266, 0.302], ["O", 0.9773, 0.1108, 0.7472], ["O", 0.9902, 0.7042, 0.4905], ["Hf", 0.0312, 0.2261, 0.8748], ["Hf", 0.9609, 0.8356, 0.8947], ["O", 0.7499, 0.1816, 0.6706], ["O", 0.4448, 0.1498, 0.1086], ["O", 0.1033, 0.4992, 0.1109], ["O", 0.2498, 0.5275, 0.8412], ["Hf", 0.6043, 0.1737, 0.5206], ["O", 0.7113, 0.0153, 0.5215], ["Hf", 0.1324, 0.6008, 0.9671], ["Hf", 0.4458, 0.4092, 0.4971], ["Zr", 0.671, 0.7603, 0.8005], ["Hf", 0.0986, 0.015, 0.6471], ["O", 0.2769, 0.1674, 0.3159], ["O", 0.0204, 0.1688, 0.3081], ["O", 0.3396, 0.4121, 0.1553], ["O", 0.4148, 0.8853, 0.5395], ["Hf", 0.6494, 0.2779, 0.7823], ["O", 0.804, 0.4569, 0.2087], ["O", 0.7472, 0.635, 0.686], ["Zr", 0.6563, 0.8118, 0.1994], ["Hf", 0.3739, 0.5979, 0.7211], ["O", 0.5822, 0.5028, 0.3931]]}, "run_times": ["r²SCAN and HSE06 on the channel's crystal in our DFT code (4 atoms): 11 s on 16 vCPUs (Intel Xeon).", "melt, quench and vibrations of the glass with PET-MAD, 6 runs (99 atoms): 1,699 to 2,197 s each on 4 vCPUs (AMD EPYC).", "r²SCAN relaxation of the glass in our DFT code, 6 runs (99 atoms): 256 to 1,039 s each on 16 vCPUs (AMD EPYC, Intel Xeon).", "levels of the glass in our DFT code, once with HSE06 and twice with dielectric-dependent PBE0, 6 runs (99 atoms): 452 to 1,726 s each on 16 vCPUs (AMD EPYC, Intel Xeon).", "melt and quench of the insulator on the channel with PET-MAD, 10 runs (282 atoms): 1,193 to 2,092 s each on 16 vCPUs (AMD EPYC).", "r²SCAN relaxation of the stack in our DFT code, 10 runs (372 atoms): 417 to 1,278 s each on 16 vCPUs (AMD EPYC, Intel Xeon)."]}